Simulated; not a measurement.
{"film": "Mo3Si", "face": "Mo₃Si(110)", "precursor": "MoO2Br2", "co_reactants": ["SiH2I2"], "about": "A calculated cycle of thermal atomic layer deposition (ALD), in growth on one face of the film itself, so it says nothing of nucleation on another material. Its values are calculated, and use a measurement only where they say so. The precursor and the process may never have been tried, and volatility wasn't calculated. * marks an adsorbed species, (g) a gas and (s) a solid. Formulas show which atoms are joined, and no multiple bonds.", "caveat": "In rev-vdW-DF2's tests of this slab with Cl, CO and an adatom, a finer k-mesh than the energies' moved an energy of adsorption by up to 0.008 eV (0.5%), a wider cell (where the site was the same) by 0.005 eV (0.3%), and more held layers by 0.05 eV (3.1%), where the percentages are of those energies' mean size.", "series": ["Thermal ALD on Mo₃Si(110) with SiH2I2, in which the metal's precursor changes", "Thermal ALD on Mo₃Si(110) from MoO2Br2, in which the co-reactant changes", "Thermal ALD from MoO2Br2 and SiH2I2, in which the film or its face changes"], "conditions": "MoO2Br2 at 10 Pa for 2 s, then SiH2I2 at 100 Pa for 10 s, each followed by 5 s in vacuum.", "method": {"slab": "The slab was cut from the crystal at rev-vdW-DF2's lattice (a = 4.891 Å), and is 6.7 Å thick, with its lowest 44% of atoms held and Si outermost. In rev-vdW-DF2 it had the lowest surface energy of 15 endings of 5 low-index faces that aren't polar, each in its smallest cell, at chemical potentials midway between those of the film's equilibria with its two neighbouring solids.", "dft": "Plane-wave PAW DFT in our DFT code. Each adsorbed fragment and each step was calculated alone on a slab about 11 to 14 Å wide. Learned potentials proposed poses and paths, and rev-vdW-DF2 gave the structures and the adsorbates' harmonic vibrations. r²SCAN+rVV10, optB88-vdW and RPBE are single points on those. optB88-vdW is close kin to rev-vdW-DF2, so their agreement shows little. RPBE has no dispersion, and can leave a molecule unbound on those structures, which acts as a false barrier to its landing, so its kinetics means little for bulky precursors.", "network": "The steps were listed by rule: the loss of each ligand, the scissions of small fragments, chosen transfers of H and of ligands, and the ways to volatile products. A step outside that list may be faster. A metal complex or silane that any of our cycles doses is taken only in the pose in which it lands, even where a step makes it on the face. Some have a form that is lower by 0.2 to about 2 eV, so such a step can be far too slow.", "rates": "Harmonic transition-state theory, on the adsorbates' own modes less a saddle's lowest, with those under 50 cm⁻¹ raised to that, and ideal gases with their full entropy. There's no tunnelling, and equivalent paths count once. Diffusion and a molecule's landing in its adsorbed state are assumed to have no barrier. An atom joins or leaves a solid, with no barrier, as a bare adatom. On a flat face a lone one usually lies well above the solid, so the last ligand may leave more easily at a real step or island. A metal atom can also do so with one of the face's O, as at a kink, and in a further run with one halogen. Either can give etching, which may or may not be real. Where DFT's layers of a compound film's own elements, or of Al or Zn, gather into islands, atoms also pass straight between those and the solids, which can speed etching as well as growth, though a step's values are a lone adatom's. Other atoms first have to leave theirs.", "simulation": "Our own mean-field rate equations, with 15 sites a nm² and nothing fitted to measurements, ran from the clean face for up to 100 cycles. Residues can go on building up for thousands, so even a growth that isn't marked as still changing may later fall, or stop. By-products never return, one with a metal, Si or B but no C or H leaves no faster than its vapour pressure in that functional allows (where it isn't also a reactant, and the calculated solids and 100 Pa of O2 can make it up; RPBE's is often many powers of ten above the others', and can give false etching), and the face keeps its structure. In a cycle, residues stay on top and block the face, and a solid that their chemical potentials favour is only noted. The precursor was also run by itself, on the steps that all its cycles on this face share, and once more with its metal's carbides, nitrides, oxides and phosphides free to grow and one atomic layer of the film within reach. Any carbon of its own can also become graphite, with no barrier, in a third such run, and in no other. In those three its own O, and its N except on a nitride, are crowded as its other fragments are. No other solid has a surface of its own, so the model can miss the growth of an oxide that ends a real window. The cycles ended sooner only where they repeated exactly, or were very slow to integrate. Any others are marked as still changing if their deposit varied by over 5% plus 0.005 atoms a nm² in the last 30, unless they swing. A swing's mean can depend on the time steps. The metal and each calculated compound of the film's two elements can grow, with no barrier to nucleation or to mixing, though a bare metal atom reaches a compound only through its pure solid, and one atomic layer of the earlier film can react in each cycle, or in the whole of a reactant's run by itself. Many windows rest on that depth. Si or B that nothing takes up stays adsorbed, so its dose limits itself by assumption. Bare foreign adatoms that are under 1e-20 a site name no solid, unless the face also holds islands of them, or bare carbon chains. A gas whose solids weren't calculated is assumed to have another halide's vapour pressure: MoOI4 takes MoOBr4's. In rev-vdW-DF2 at 300 °C, 37 pairs of one metal's like chlorides, bromides and iodides, of which at least one was under 100 Pa, differed by a mean 0.8 powers of ten (6% of the free energy of vaporisation), and Mo's and Rh's fluorides by up to 4.", "crowding": "A fragment's binding weakens as in DFT's layers of it, or of one with the same two or more atoms other than H, and steeply beyond the densest, which a small cell can make too sharp for a large ligand. Any other, and NH3, is raised by the layer's spreading pressure times its van der Waals footprint, and if it's volatile by at most its binding. Any attraction in DFT's layers is left out, unless single atoms gather into islands. A gas with a calculated vapour pressure counts as volatile above 1e-4 Pa, a sharp switch that can itself start or stop the growth. Only this cycle's own layers lend their curves, so another cycle on this face may crowd the same fragment differently. A molecule that may lie on top of the layer takes almost no room, so one that evaporates slowly can pile up past a layer. A metal complex's saddle is raised as its reactants are, and any other by the mean of its two sides. There are no hydrogen bonds between unlike species, so NH3 and H2O are hindered too much. In 5678 of our rev-vdW-DF2 calculations of a fragment or a saddle in a layer of another, made after this rule was chosen, the mean rise was 0.52 eV, and 0.80 eV by this rule, whose mean error was 0.50 eV (77% of the rises' mean size). 40% of those layers were of O, CO, Cl or F, and 75% on pure metals. A full layer can jam, since a step's products need their whole size in it, which can give a false lack of growth. Growth can be very sensitive to those sizes: making one residue 7% smaller cut one cycle's a hundredfold, and giving fragments that differ only in H their own sizes, in place of one, moved some onsets by over 200 K, in several functionals alike. The model also assumes that H crowds only H, that bare metal atoms crowd only each other, that a co-reactant's own O, N, halogen, Si, B, Al or Zn species crowd only each other (but for O beside a halide or oxide precursor), and that all the rest crowd each other. In DFT's layers those groups do crowd each other. The assumption stands in for a real layer's defects and for reactions on top of it, so the groups' amounts can add up to more than a real face holds. One further run has a single group."}, "checks_against_measurements": ["This model missed our pass mark against published processes (70% of each outcome right, and temperatures within 50 K, better than guessing their median and 75% in order). So did an earlier version, whose cases guided its changes. It ran at its own doses, on flat faces, and is fitted to no case, but wasn't built blind to any. Growth counted, self-limited or not, at any temperature that the paper tried, unless one foreign solid stayed favoured. The figures are rev-vdW-DF2's. Its new cases are too few for a pass. Of 6 processes that grew the metal, it grew it in 3, but all of those are just old cases with one more dose. In 6 that grew an oxide or a nitride, it grew no metal, but nothing else either. For 7 precursors, its temperatures of decomposition were a mean 219 K from the published ones (42% of the absolute temperature; +162 K with its sign), or 120 K (23%; +40 K) if their carbon can become graphite, against 85 K for guessing their median. Many of the published ones are only upper bounds, and one is disputed. On the old cases, which are no test of the changes, it grew the metal in 19 of the 24 that did (RPBE in 4, and rev-vdW-DF2 in 2 if every adsorbate crowds every other), and wrongly in 3 of the 11 that didn't. It was off by 78 K (16%; +58 K) in 18 lowest reported temperatures of growth, against 47 K for guessing, and by 267 K (50%; +255 K) in 8 of decomposition, or 126 K (24%; +37 K) with graphite, against 86 K. Temperatures outside 50 to 650 °C count as those ends, and without graphite 9 of the 15 precursors didn't decompose below 650 °C. Most of the processes that grew the metal burn the ligands of Ru, Rh or Ir, and none confirms the model's growth from a chloride, or of a silicide or an aluminide.", "Against the tabulated enthalpies of 26 whole reactions of 12 precursors (halides, carbonyls and RuO₄), for each molecule of precursor, the mean absolute error was 1.57 eV (47% of the mean size) in rev-vdW-DF2, 1.59 (47%) in r²SCAN+rVV10, 1.94 (57%) in optB88-vdW and 1.76 (52%) in RPBE. Every one was too far uphill in every method, so the methods' spread doesn't show this error. VASP repeated three of them in all but RPBE, and was a further 0.05 to 0.36 eV uphill (2% to 13% of the error). In rev-vdW-DF2, 93 differences between them of over 0.3 eV (5.1 on average) were 15% off, and 95% had the right sign. So rev-vdW-DF2 missed our pass mark (0.5 eV and 15%). For 3 that burn two precursors' ligands, the mean absolute error was 5.53 eV (8.9% of the mean size) in rev-vdW-DF2, 4.46 (7.1%) in r²SCAN+rVV10, 5.67 (9.1%) in optB88-vdW and 4.88 (7.8%) in RPBE. So rev-vdW-DF2 missed our pass mark (the same).", "Against 15 barriers of small molecules on Ru, Rh, Ir and NiAl, derived from measurements (three are those of functionals that match molecular beams, one of them RPBE), the mean absolute error was 0.41 eV (46% of the mean size) in rev-vdW-DF2, 0.50 (55%) in r²SCAN+rVV10, 0.35 (39%) in optB88-vdW and 0.16 (18%) in RPBE. On average rev-vdW-DF2 put the 7 from the gas 0.56 eV (77%) too low, the 5 splittings on the surface 0.29 eV (31%) too low and the 3 recombinations 0.28 eV (22%) too high. In rev-vdW-DF2, 29 differences between them of over 0.2 eV (0.87 on average) were 58% off, and 86% had the right sign. So rev-vdW-DF2 missed our pass mark (0.2 eV and 25%, with differences under 50% off and 85% right in sign). RPBE met it. Trends between faces are barely tested. No measured case had a halogen, a precursor or a large ligand, or was on Mo or a silicide.", "Against 9 binding energies of H, O and small molecules on Ru, Rh and Ir, derived from measurements, the mean absolute error was 0.33 eV (29% of the mean size) in rev-vdW-DF2, 0.49 (43%) in r²SCAN+rVV10, 0.33 (29%) in optB88-vdW and 0.29 (25%) in RPBE. In rev-vdW-DF2, all of them were too strong. RPBE's error is mostly that of NH₃ and two alkanes, which it binds too weakly or not at all. In rev-vdW-DF2, 7 differences between them of over 0.2 eV (0.61 on average) were 25% off, and 100% had the right sign. So rev-vdW-DF2 missed our pass mark (0.2 eV and 25%, with differences under 50% off and 85% right in sign). Trends between faces are barely tested. No measured case had a halogen, a precursor or a large ligand, or was on Mo or a compound."], "this_network": {"fragments": 77, "steps": {"with a saddle": 110, "with no saddle on their lowest proposed path": 6, "with an estimated top": 6, "dropped, since a fragment of theirs falls apart by itself": 2, "left out for want of a value": 1}, "layers": 9, "left_out": ["SiBr* + H* → HBr* + Si*"]}, "how_steps_are_given": "Each functional's list is the reaction energy and the barrier (electronic, in eV), and log10 of the rate constant per second at 200, 300 and 400 °C. All are for the bare face, and count from reactants that lie apart, so crowding changes them. A rate is the constant times each reactant's coverage, and a landing's is for one site at its dose's pressure. The bonds and the prefactor are rev-vdW-DF2's, and the prefactor goes with the electronic barrier at 300 °C. The lists of fastest steps rank only scissions, chosen transfers and desorption, and not additions or most other reverse steps, which may be faster.", "cycle": {"simulation": "rev-vdW-DF2's at 575 °C", "outcome": "self-limited growth, off the film's composition, with solid SiO2 favoured", "its last cycle's balance for each Mo atom, to two figures, without traces but with side reactions, which an endless supply of gas can make huge": "1.1 MoO2Br2(g) + 20 SiH2I2(g) → MoSi2(s) + 0.17 SiI4(g) + SiBr2(g) + 15 SiI2(g) + 2 SiO(g) + 20 H2(g) + 2.1 I2(g) + 5.4 I(g)", "route": "One closed route along that cycle's net flows, for one unit of MoSi2. Others run beside it, so its net reaction needn't be the balance.", "net": {"reaction": "MoO2Br2(g) + 5 SiH2I2(g) → MoSi2(s) + SiBr2(g) + 2 SiO(g) + 5 H2(g) + 5 I2(g)", "electronic energy, and free energy at 200, 300 and 400 °C with each gas at 1 bar, in eV": {"rev-vdW-DF2": [7.98, 3.84, 3.05, 2.26], "r²SCAN+rVV10": [9.69, 5.55, 4.76, 3.97], "optB88-vdW": [8.39, 4.25, 3.46, 2.67], "RPBE": [8.55, 4.41, 3.63, 2.84]}, "agreement": "The functionals agree on the sign at 300 °C, where they differ by up to 1.71 eV, or 46% of its mean size.", "by_other_methods": {"about": "Enthalpy at 298 K, partly from measurement. The gases and the solid's free atoms are in each method, in Gaussians, with rev-vdW-DF2's vibrations. The atoms condense by their elements' measured enthalpies of sublimation (CRC Handbook, 2000), and a compound forms from its elements in rev-vdW-DF2. It has no spin–orbit coupling, whose lowering of a heavy atom would put deposition further downhill. No rate or simulation uses it. Against the tabulated enthalpies of 12 reductions of gaseous halides and oxides by H₂, the mean absolute error was 0.46 eV (20% of the mean size) in ωB97M-V, 0.55 (23%) in ωB97M(2) and 0.35 (15%) in CCSD(T). So ωB97M-V missed our pass mark (0.5 eV and 15%). On the 26 reactions by which the slabs' methods were checked, the mean absolute error was 0.72 eV (21% of the mean size) in ωB97M-V, 0.85 (25%) in ωB97M(2) and 0.32 (9.4%) in CCSD(T). On the 3 that burn ligands, the mean absolute error was 1.68 eV (2.7% of the mean size) in ωB97M-V, 1.68 (2.7%) in ωB97M(2) and 0.32 (2.1%) in CCSD(T) (on the 1 that gave a value). No scored case had Rh or Ir.", "enthalpy_at_25_°C_eV": {"CCSD(T)": 7.48, "ωB97M-V": 6.94, "ωB97M(2)": 8.09}}}, "doses": [{"dose": "MoO2Br2", "sum": "8/7 MoSi2(s) + MoO2Br2(g) → 3/7 Mo5Si3(s) + SiBr2(g) + 2 O*", "steps": [{"step": "MoO2Br2(g) → MoO2Br2*", "rev-vdW-DF2": [-3.38, 0.0, 3.7, 3.6, 3.6], "r²SCAN+rVV10": [-3.62, 0.0, 3.7, 3.6, 3.6], "optB88-vdW": [-3.34, 0.0, 3.7, 3.6, 3.6], "RPBE": [-1.33, 0.0, 3.7, 3.6, 3.6]}, {"step": "MoO2Br2* → MoO2Br* + Br*", "rev-vdW-DF2": [0.05, 0.5, 8.0, 8.9, 9.5], "r²SCAN+rVV10": [0.08, 0.57, 7.2, 8.3, 9.0], "optB88-vdW": [0.06, 0.48, 8.2, 9.0, 9.7], "RPBE": [-0.27, 0.26, 10.5, 10.9, 11.3], "bonds_at_the_saddle": "Mo–Br 4.01 Å", "log10_prefactor": 13.3}, {"step": "MoO2Br* → MoO2* + Br*", "rev-vdW-DF2": [-0.12, 5.0, 6.4, 7.4], "r²SCAN+rVV10": [-0.05, 0.87, 3.9, 5.5, 6.6], "optB88-vdW": [-0.12, 0.75, 5.1, 6.5, 7.5], "RPBE": [-0.31, 0.6, 6.7, 7.8, 8.6], "bonds_at_the_saddle": "Mo–Br 3.27 Å", "log10_prefactor": 13.1}, {"step": "MoO2* → MoO* + O*", "rev-vdW-DF2": [0.81, 1.22, 0.1, 2.4, 3.9], "r²SCAN+rVV10": [0.9, 1.28, -0.5, 1.9, 3.5], "optB88-vdW": [0.82, 1.21, 0.2, 2.4, 4.0], "RPBE": [0.94, 1.32, -1.0, 1.4, 3.1], "bonds_at_the_saddle": "Mo–O 2.89 Å", "log10_prefactor": 13.1}, {"step": "MoO* → Mo(s) + O*, as at a kink, with no saddle by assumption", "reaction_energy_eV": {"rev-vdW-DF2": -0.57, "r²SCAN+rVV10": -0.6, "optB88-vdW": -0.57, "RPBE": -0.37}}, {"step": "SiBr2* → SiBr2(g)", "rev-vdW-DF2": [2.52, 2.52, -8.6, -4.1, -1.0], "r²SCAN+rVV10": [2.8, 2.8, -11.6, -6.6, -3.2], "optB88-vdW": [2.47, 2.47, -8.1, -3.7, -0.7], "RPBE": [1.73, 1.73, -0.3, 2.7, 4.8], "log10_prefactor": 18.0}, {"step": "SiBr* + Br* → SiBr2*", "rev-vdW-DF2": [0.09, 0.34, 9.1, 9.7, 10.2], "r²SCAN+rVV10": [0.12, 0.45, 7.9, 8.8, 9.4], "optB88-vdW": [0.05, 0.31, 9.5, 10.0, 10.4], "RPBE": [0.13, 0.42, 8.2, 9.0, 9.6], "bonds_at_the_saddle": "Br–Si 2.94 Å", "log10_prefactor": 12.7}, {"step": "5/7 MoSi2(s) → 1/7 Mo5Si3(s) + Si*", "times": "3", "reaction_energy_eV": {"rev-vdW-DF2": 0.2, "r²SCAN+rVV10": 0.25, "optB88-vdW": 0.17, "RPBE": 0.26}}, {"step": "1/2 Mo(s) + Si* → 1/2 MoSi2(s)", "times": "2", "reaction_energy_eV": {"rev-vdW-DF2": -0.33, "r²SCAN+rVV10": -0.4, "optB88-vdW": -0.3, "RPBE": -0.4}}, {"step": "Br* + Si* → SiBr*", "rev-vdW-DF2": [0.27, 0.46, 7.4, 8.3, 8.9], "r²SCAN+rVV10": [0.21, 0.51, 6.9, 7.9, 8.5], "optB88-vdW": [0.2, 0.42, 7.8, 8.6, 9.2], "RPBE": [-0.01, 0.41, 7.9, 8.7, 9.2], "bonds_at_the_saddle": "Si–Br 2.46 Å", "log10_prefactor": 12.3}]}, {"dose": "SiH2I2", "sum": "3/7 Mo5Si3(s) + 5 SiH2I2(g) + 2 O* → 15/7 MoSi2(s) + 2 SiO(g) + 5 H2(g) + 5 I2(g)", "steps": [{"step": "SiH2I2(g) → SiH2I2*", "times": "5", "rev-vdW-DF2": [-1.87, 0.0, 4.7, 4.6, 4.6], "r²SCAN+rVV10": [-1.96, 0.0, 4.7, 4.6, 4.6], "optB88-vdW": [-1.75, 0.0, 4.7, 4.6, 4.6], "RPBE": [-0.91, 0.0, 4.7, 4.6, 4.6]}, {"step": "SiH2I2* → SiHI2* + H*, with no saddle by assumption", "times": "5", "note": "Many starts of SiH2I2* fell apart as they relaxed on the learned potential PET-MAD, so the simulation lets it split and rejoin with no saddle, beside any path that has one. DFT didn't test that.", "reaction_energy_eV": {"rev-vdW-DF2": -0.21, "r²SCAN+rVV10": -0.08, "optB88-vdW": -0.24, "RPBE": 0.09}}, {"step": "SiHI2* → SiHI* + I*", "times": "5", "rev-vdW-DF2": [-0.04, 0.2, 10.7, 11.1, 11.3], "r²SCAN+rVV10": [-0.07, 0.22, 10.5, 10.9, 11.2], "optB88-vdW": [-0.02, 0.21, 10.6, 11.0, 11.3], "RPBE": [-0.07, 0.23, 10.4, 10.8, 11.1], "bonds_at_the_saddle": "Si–I 3.30 Å", "log10_prefactor": 12.8}, {"step": "SiHI* → SiI* + H*", "times": "5", "rev-vdW-DF2": [0.24, 0.24, 10.1, 10.6, 11.0], "r²SCAN+rVV10": [0.15, 0.15, 11.1, 11.5, 11.7], "optB88-vdW": [0.33, 0.33, 9.2, 9.9, 10.3], "RPBE": [0.08, 0.08, 11.8, 12.0, 12.2], "bonds_at_the_saddle": "Si–H 2.36 Å", "log10_prefactor": 12.8}, {"step": "SiI* → Si* + I*", "times": "5", "rev-vdW-DF2": [-0.41, 0.15, 10.8, 11.1, 11.3], "r²SCAN+rVV10": [-0.35, 0.16, 10.8, 11.1, 11.3], "optB88-vdW": [-0.34, 0.23, 10.0, 10.4, 10.7], "RPBE": [-0.11, 0.28, 9.4, 10.0, 10.3], "bonds_at_the_saddle": "Si–I 2.52 Å", "log10_prefactor": 12.5}, {"step": "1/7 Mo5Si3(s) + Si* → 5/7 MoSi2(s)", "times": "3", "reaction_energy_eV": {"rev-vdW-DF2": -0.2, "r²SCAN+rVV10": -0.25, "optB88-vdW": -0.17, "RPBE": -0.26}}, {"step": "Si* + O* → SiO*", "times": "2", "rev-vdW-DF2": [-0.15, 0.57, 6.6, 7.7, 8.4], "r²SCAN+rVV10": [-0.24, 0.6, 6.3, 7.4, 8.2], "optB88-vdW": [-0.15, 0.57, 6.5, 7.6, 8.4], "RPBE": [-0.25, 0.67, 5.5, 6.8, 7.6], "bonds_at_the_saddle": "O–Si 2.29 Å", "log10_prefactor": 12.7}, {"step": "SiO* → SiO(g)", "times": "2", "rev-vdW-DF2": [2.7, 2.7, -11.7, -6.8, -3.4], "r²SCAN+rVV10": [3.11, 3.11, -16.1, -10.5, -6.5], "optB88-vdW": [2.52, 2.52, -9.8, -5.3, -2.1], "RPBE": [2.16, 2.16, -6.0, -2.1, 0.6], "log10_prefactor": 16.9}, {"step": "2 H* → H2*", "times": "5", "rev-vdW-DF2": [-0.2, 0.04, 13.0, 13.1, 13.1], "r²SCAN+rVV10": [-0.16, 0.1, 13.0, 13.1, 13.1], "optB88-vdW": [-0.27, 0.0, 13.0, 13.1, 13.1], "RPBE": [-0.3, 0.0, 13.0, 13.1, 13.1], "bonds_at_the_saddle": "H–H 1.39 Å", "log10_prefactor": 13.4}, {"step": "H2* → H2(g)", "times": "5", "rev-vdW-DF2": [0.38, 0.38, 11.6, 12.2, 12.5], "r²SCAN+rVV10": [0.45, 0.45, 10.9, 11.5, 12.0], "optB88-vdW": [0.32, 0.32, 12.2, 12.6, 12.9], "RPBE": [0.16, 0.16, 13.0, 13.1, 13.1], "log10_prefactor": 15.5}, {"step": "2 I* → I2(g)", "times": "5", "note": "No minimum was found for I2*, whose pieces stand for it.", "rev-vdW-DF2": [2.89, 2.89, -14.8, -9.5, -5.9], "r²SCAN+rVV10": [3.02, 3.02, -16.2, -10.7, -6.9], "optB88-vdW": [2.9, 2.9, -14.9, -9.6, -6.0], "RPBE": [2.05, 2.05, -5.8, -2.2, 0.4], "log10_prefactor": 15.8}]}]}, "competing_reactions": {"fastest_steps_of_each_reactant_and_ligand": {"MoO2Br2*": [{"step": "MoO2Br2* → MoO2Br* + Br*", "values": "as above"}, {"step": "MoO2Br2* → MoOBr2* + O*", "rev-vdW-DF2": [0.08, 0.77, 5.3, 6.7, 7.7], "r²SCAN+rVV10": [0.15, 0.82, 4.7, 6.2, 7.3], "optB88-vdW": [0.08, 5.4, 6.8, 7.8], "RPBE": [0.0, 0.71, 5.9, 7.2, 8.1], "bonds_at_the_saddle": "Mo–O 2.70 Å", "log10_prefactor": 13.4}, {"step": "MoO2Br2* + Si* → MoO2Br* + SiBr*", "rev-vdW-DF2": [0.32, 1.0, 1.9, 3.8, 5.1], "r²SCAN+rVV10": [0.29, 0.94, 2.6, 4.3, 5.5], "optB88-vdW": [0.26, 1.01, 1.8, 3.7, 5.0], "RPBE": [-0.28, 4.4, 5.8, 6.8], "bonds_at_the_saddle": "Mo–Br 4.40 Å, Br–Si 2.31 Å", "log10_prefactor": 12.5}, {"step": "MoO2Br2* → MoO2Br2(g)", "rev-vdW-DF2": [3.38, 3.38, -16.5, -10.4, -6.2], "r²SCAN+rVV10": [3.62, 3.62, -19.1, -12.5, -8.0], "optB88-vdW": [3.34, 3.34, -16.1, -10.1, -5.9], "RPBE": [1.33, 1.33, 5.3, 7.6, 9.2], "log10_prefactor": 19.3}], "SiH2I2*": [{"step": "SiH2I2* → SiHI2* + H*, with no saddle by assumption", "values": "as above"}, {"step": "SiH2I2* → SiHI2* + H*", "rev-vdW-DF2": [-0.21, 0.1, 12.4, 12.6, 12.7], "r²SCAN+rVV10": [-0.08, 0.14, 12.0, 12.2, 12.4], "optB88-vdW": [-0.24, 0.1, 12.4, 12.6, 12.7], "RPBE": [0.09, 0.1, 12.1, 12.4, 12.6], "bonds_at_the_saddle": "Si–H 2.18 Å", "log10_prefactor": 13.5}, {"step": "SiH2I2* → SiH2I* + I*", "rev-vdW-DF2": [-0.24, 0.15, 11.1, 11.3, 11.5], "r²SCAN+rVV10": [-0.08, 0.14, 11.2, 11.4, 11.6], "optB88-vdW": [-0.37, 0.16, 10.9, 11.2, 11.4], "RPBE": [-0.06, 0.19, 10.6, 11.0, 11.2], "bonds_at_the_saddle": "Si–I 2.93 Å", "log10_prefactor": 12.6}, {"step": "SiH2I2* → SiH2I2(g)", "rev-vdW-DF2": [1.87, 1.87, -2.1, 1.3, 3.6], "r²SCAN+rVV10": [1.96, 1.96, -3.1, 0.4, 2.9], "optB88-vdW": [1.75, 1.75, -0.8, 2.4, 4.5], "RPBE": [0.91, 0.91, 8.2, 9.8, 10.8], "log10_prefactor": 17.7}]}, "the_precursor_alone": {"about": "One dose and purge of the precursor on the clean face at 400 °C, in rev-vdW-DF2's simulation.", "gases_given_off_less_taken_up_per_nm2": {"MoO2Br2(g)": -10, "MoOBr3(g)": 6.9, "SiBr4(g)": 0.027, "MoBr4(g)": 0.017}, "left_on_each_nm2": {"O*": 14, "SiO*": 0.15}, "one_of_its_routes": "MoO2Br2(g) → 1/3 Mo(s) + 2/3 MoOBr3(g) + 4/3 O*", "steps": [{"step": "MoO2Br2(g) → MoO2Br2*", "values": "as above"}, {"step": "MoO2Br2* → MoOBr2* + O*", "times": "2/3", "values": "as above"}, {"step": "MoO2Br2* → MoO2Br* + Br*", "times": "1/3", "values": "as above"}, {"step": "MoO2Br* → MoOBr* + O*", "times": "1/3", "rev-vdW-DF2": [0.16, 0.79, 4.8, 6.2, 7.3], "r²SCAN+rVV10": [0.15, 0.81, 4.6, 6.1, 7.2], "optB88-vdW": [0.14, 5.1, 6.5, 7.5], "RPBE": [0.07, 0.67, 6.1, 7.3, 8.2], "bonds_at_the_saddle": "Mo–O 2.67 Å", "log10_prefactor": 13.2}, {"step": "MoOBr* → MoO* + Br*", "times": "1/3", "rev-vdW-DF2": [0.54, 0.61, 5.9, 7.1, 7.9], "r²SCAN+rVV10": [0.69, 0.78, 4.1, 5.5, 6.5], "optB88-vdW": [0.56, 0.61, 5.9, 7.0, 7.8], "RPBE": [0.56, 0.66, 5.4, 6.6, 7.5], "bonds_at_the_saddle": "Mo–Br 4.08 Å", "log10_prefactor": 12.4}, {"step": "MoOBr2* + Br* → MoOBr3*", "times": "2/3", "note": "Its lowest proposed path had no saddle. Any further barrier is the height of a pose on that path over the lowest one.", "rev-vdW-DF2": [0.24, 0.27, 9.4, 9.9, 10.3], "r²SCAN+rVV10": [0.21, 0.26, 9.5, 10.0, 10.3], "optB88-vdW": [0.22, 0.22, 9.9, 10.3, 10.6], "RPBE": [0.4, 0.4, 8.0, 8.8, 9.4], "log10_prefactor": 12.3}, {"step": "MoOBr3* → MoOBr3(g)", "times": "2/3", "rev-vdW-DF2": [3.6, 3.6, -17.9, -11.4, -6.8], "r²SCAN+rVV10": [3.63, 3.63, -18.2, -11.7, -7.1], "optB88-vdW": [3.53, 3.53, -17.1, -10.7, -6.3], "RPBE": [1.49, 1.49, 4.6, 7.2, 9.0], "log10_prefactor": 20.3}, {"step": "MoO* → Mo(s) + O*, as at a kink, with no saddle by assumption", "times": "1/3", "values": "as above"}]}, "by_thermodynamics": {"about": "Each reactant's most favourable overall reaction by itself or with the film, whatever its rate, among the calculated solids and this network's gases, by rev-vdW-DF2's free energy at 300 °C.", "MoO2Br2": {"reaction": "Mo3Si(s) + MoO2Br2(g) → MoBr2(s) + SiO2(s) + 3 Mo(s)", "electronic energy, and free energy at 200, 300 and 400 °C with each gas at 1 bar, in eV": {"rev-vdW-DF2": [-3.7, -2.48, -2.25, -2.02], "r²SCAN+rVV10": [-4.28, -3.05, -2.82, -2.59], "optB88-vdW": [-4.12, -2.89, -2.66, -2.43], "RPBE": [-2.05, -0.83, -0.59, -0.36]}, "agreement": "The functionals agree on the sign at 300 °C, where they differ by up to 2.23 eV, or 107% of its mean size."}, "SiH2I2": {"reaction": "2 Mo3Si(s) + SiH2I2(g) → Mo5Si3(s) + MoI2(s) + H2(g)", "electronic energy, and free energy at 200, 300 and 400 °C with each gas at 1 bar, in eV": {"rev-vdW-DF2": [-1.28, -0.95, -0.88, -0.82], "r²SCAN+rVV10": [-1.36, -1.03, -0.96, -0.9], "optB88-vdW": [-1.31, -0.98, -0.91, -0.85], "RPBE": [-0.46, -0.13, -0.06, 0.0]}, "agreement": "The functionals agree on the sign at 300 °C, where they differ by up to 0.90 eV, or 128% of its mean size."}}, "decomposition_in_the_gas": {"method": "Single points in Gaussian bases in our DFT code, on PBE0-D3(BJ) structures, for the single steps that a search with the learned potential OrbMol-v2 found likeliest. Saddles have transition-state theory's rates, and bonds that break without one a ceiling, from rejoining at every collision. The rates are for 10 Pa of the vapour in 100 Pa of N2, and are forward ones alone, so less is lost where the products rejoin. Surfaces, chains and routes of several steps aren't counted, and can be far faster. Against 5 measured rates of silanes' and aluminium alkyls' eliminations at high pressure, the rates were off by a mean factor of 18.1 in ωB97M-V, 19.8 in PBE0-D3(BJ) and 86.0 in r²SCAN-D4. As free-energy barriers, in ωB97M-V, 8 differences between them of over 0.2 eV (0.68 on average) were 29% off, and 100% had the right sign. So ωB97M-V missed our pass mark (tenfold, with differences under 50% off and 85% right in sign). No transition metal's rate was checked, nor the slowing at low pressure. These rates aren't in the simulation.", "MoO2Br2": {"fastest_at_400_°C": "MoO2Br2 → MoO2Br + Br", "log10 of a ceiling on the calculated channels' forward rate per second at 200, 300 and 400 °C": {"ωB97M-V": [-20.3, -14.4, -10.3], "PBE0-D3(BJ)": [-22.4, -16.1, -11.7], "r²SCAN-D4": [-24.1, -17.5, -12.9], "ωB97M(2)": [-22.9, -16.5, -12.0], "CCSD(T)": [-22.0, -15.8, -11.5]}}, "SiH2I2": {"fastest_at_400_°C": "SiH2I2 → SiHI + HI", "log10 of the calculated channels' forward rate per second at 200, 300 and 400 °C": {"ωB97M-V": [-13.2, -8.7, -5.7], "PBE0-D3(BJ)": [-14.2, -9.5, -6.2], "r²SCAN-D4": [-14.1, -9.3, -6.1], "ωB97M(2)": [-13.8, -9.3, -6.1], "CCSD(T)": [-13.5, -9.0, -5.8]}}}}, "simulated_growth": {"about": "Simulated every 25 °C. Growth is the metal's atoms a nm² in the last cycle, and counts from 0.15. It's unlimited, as in chemical vapour deposition, if it's over 30 or if a dose of the precursor by itself still deposits over a quarter as much after 200 to 1,900 s of it, on the shared steps, which lack any traps or routes that this cycle's add. That deposit may then still be changing, by tenfold or more. What one reactant deposits otherwise is named at about that share, and etching is a net loss of the metal. Such rates assume an endless supply of gas. Self-limited growth needn't be saturated, since the cycle may clear the residues that stop a reactant by itself. A window is where growth is self-limited, the metal's share of the deposit is within 9 at.% of the film's, the precursor doesn't go on depositing with its residues, and no foreign solid is named. One is named only if it's favoured at the end of every dose (in unlimited growth, of the precursor's), among the elements and the incomplete set of compounds, nearly all binary, that were calculated. The face also has to hold over one atom a nm² of each of its foreign elements, even if only in whole ligands, so a solid may be favoured within a window too. Of several, the one that gains most for each of its atoms is named, though another may be more stable. All four functionals put every checked deposition from a halide, a carbonyl or RuO4 too far uphill, by about half of its enthalpy's mean size, so a lack of growth, or etching, may be false even where they agree.", "doubt": "MoO2I2 or SiO leaves as fast as its vapour pressure in the model allows at 550 to 650 °C in rev-vdW-DF2; 100 and 550 to 650 °C in optB88-vdW; 425 to 550 °C in RPBE. That rate is an upper bound, and the pressure can be several powers of ten off, so any etching, onset or end of growth there is unsure. Near or below the simulated amounts of O*, DFT's layers rebuild the face or react, so their saturation is unsure, and a real face may go on reacting.", "rev-vdW-DF2": {"outcomes": {"50 to 550 °C": "no growth of Mo3Si, with solid SiO2 favoured", "575 to 625 °C": "self-limited growth, off the film's composition, with solid SiO2 favoured", "650 °C": "self-limited growth, off the film's composition, with solid SiO2 favoured; a dose converts or removes nearly all of the main solid within reach, so the amounts may depend on that assumed depth"}, "°C": [100, 150, 200, 250, 300, 350, 400], "Mo in a cycle": [0.0087, 0, 0, 0, 0, 0, 0], "Si in a cycle": [0.017, 0, 0, 0, 0, 0, 0], "Mo from the precursor alone": [0.0074, 0, 0, 0, -0.015, 0, 0], "still_changing_in_the_last_cycle": "100 to 125 °C", "at_400_°C_where_the_cycles_give_no_growth": {"left_on_each_nm2": {"O*": 15, "SiO*": 5.8, "Si*": 0.39}, "most_limiting_step": "The face is still slowly filling with O, of which the doses remove less than they bring."}}, "r²SCAN+rVV10": {"outcomes": {"50 to 650 °C": "no growth of Mo3Si, with solid SiO2 favoured"}, "°C": [100, 150, 200, 250, 300, 350, 400], "Mo in a cycle": [0, 0, 0, 0, 0, 0, 0], "Si in a cycle": [0.0059, 0, 0, 0, 0, 0, 0], "Mo from the precursor alone": [0, 0.021, 0, 0, 0, 0, 0], "still_changing_in_the_last_cycle": "125 °C", "at_400_°C_where_the_cycles_give_no_growth": {"left_on_each_nm2": {"O*": 15, "SiO*": 5.9, "Si*": 0.36}, "most_limiting_step": "The face is still slowly filling with O, of which the doses remove less than they bring."}}, "optB88-vdW": {"outcomes": {"50 to 575 °C": "no growth of Mo3Si, with solid SiO2 favoured", "600 to 625 °C": "self-limited growth, off the film's composition, with solid SiO2 favoured", "650 °C": "self-limited growth, off the film's composition, with solid SiO2 favoured; a dose converts or removes nearly all of the main solid within reach, so the amounts may depend on that assumed depth"}, "°C": [100, 150, 200, 250, 300, 350, 400], "Mo in a cycle": [0.013, 0, 0, 0, 0, 0, 0], "Si in a cycle": [0.026, 0, 0, 0, 0, 0, 0], "Mo from the precursor alone": [0.0074, 0, 0, 0, 0, 0, 0], "still_changing_in_the_last_cycle": "125 °C", "where_the_layer_swings_from_cycle_to_cycle_so_that_the_last_ones'_mean_is_given": "100 °C", "at_400_°C_where_the_cycles_give_no_growth": {"left_on_each_nm2": {"O*": 15, "SiO*": 5.9, "Si*": 0.24}, "most_limiting_step": "The face is still slowly filling with O, of which the doses remove less than they bring."}}, "RPBE": {"outcomes": {"50 to 425 °C": "no growth of Mo3Si, with solid SiO2 favoured", "450 °C": "self-limited growth, off the film's composition, with solid SiO2 favoured", "475 °C": "self-limited growth, off the film's composition, with solid SiO2 favoured; a dose converts or removes nearly all of the main solid within reach, so the amounts may depend on that assumed depth", "500 to 575 °C": "self-limited growth, off the film's composition; a dose converts or removes nearly all of the main solid within reach, so the amounts may depend on that assumed depth", "600 to 650 °C": "etching; a dose converts or removes nearly all of the main solid within reach, so the amounts may depend on that assumed depth"}, "°C": [100, 150, 200, 250, 300, 350, 400], "Mo in a cycle": [0, 0, 0, 0, 0, 0, 0.022], "Si in a cycle": [0, 0, 0, 0, 0, 0, 0.044], "Mo from the precursor alone": [0, 0, 0, 0, 0, 0, -0.029], "still_changing_in_the_last_cycle": "50 °C", "at_400_°C_where_the_cycles_give_no_growth": {"left_on_each_nm2": {"O*": 12, "SiO*": 5.9}, "most_limiting_step": "SiO* → SiO(g), in the dose and purge of SiH2I2. Its barrier on the bare face is 2.16 eV. Made ten times faster both ways, it raises the growth a few cycles later from 0.022 to 0.27, the most of 24 tried that pile up no residue. Over the last 20 of 200 more cycles the mean growth is 0.27 with that haste, and 0.022 without. The gas's vapour pressure may be what limits it."}}, "rev-vdW-DF2, if every adsorbate crowds every other": {"50 to 525 °C": "no growth of Mo3Si, with solid SiO2 favoured", "550 to 575 °C": "self-limited growth, off the film's composition, with solid SiO2 favoured; a dose converts or removes nearly all of the main solid within reach, so the amounts may depend on that assumed depth", "600 to 625 °C": "self-limited growth, off the film's composition, with solid SiO2 favoured", "650 °C": "self-limited growth, off the film's composition"}, "rev-vdW-DF2, if a metal atom can join or leave the film with one halogen, as at a kink": {"50 to 550 °C": "no growth of Mo3Si, with solid SiO2 favoured", "575 to 625 °C": "self-limited growth, off the film's composition, with solid SiO2 favoured", "650 °C": "self-limited growth, off the film's composition, with solid SiO2 favoured; a dose converts or removes nearly all of the main solid within reach, so the amounts may depend on that assumed depth"}}, "one_simulated_cycle": {"about": "Cycle 6 of rev-vdW-DF2's simulation at 575 °C, on each nm². Only the largest amounts are given.", "doses": [{"dose": "MoO2Br2", "gases_given_off_less_taken_up": {"MoO2Br2(g)": -0.25, "SiBr2(g)": 0.24, "SiO(g)": 0.15, "MoOBr2(g)": 0.008, "MoO2Br(g)": 0.0057}, "left_after_its_purge": {"O*": 14, "SiO*": 5.9}, "change_in_solids": {"Mo5Si3(s)": 0.052, "MoSi2(s)": -0.03}}, {"dose": "SiH2I2", "gases_given_off_less_taken_up": {"SiH2I2(g)": -4.7, "H2(g)": 4.7, "SiI2(g)": 3.5, "I(g)": 1.3, "I2(g)": 0.5, "SiO(g)": 0.32, "SiI4(g)": 0.04}, "left_after_its_purge": {"O*": 14, "SiO*": 5.7, "Si*": 0.72}, "change_in_solids": {"MoSi2(s)": 0.27, "Mo5Si3(s)": -0.052}}]}, "simulated_window_up_to_400_°C": {"rev-vdW-DF2": "none", "r²SCAN+rVV10": "none", "optB88-vdW": "none", "RPBE": "none", "agreement": "No functional has one.", "rev-vdW-DF2, if every adsorbate crowds every other": "none", "rev-vdW-DF2, if the steps whose tops weren't found have no barrier": "none", "rev-vdW-DF2, if a metal atom can join or leave the film with one halogen, as at a kink": "none"}}